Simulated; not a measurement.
{"molecule": "Pd(allyl)", "what": "How (allyl)palladium ionises, takes up an electron and breaks into ions, in the gas", "formula": "C3H5Pd", "ligands": {"allyl": "allyl"}, "about": "Each species is calculated as one molecule in vacuum, in its lowest form found. Molecules are chosen to fill series, and some have never been made.", "series": ["The ions of M(allyl), in the gas", "The ions of PdX, in the gas", "Ions by the loss of allyl from M(allyl), in the gas", "Ions by the loss of X from PdX, in the gas"], "method": {"program": "PySCF 2.15.1, with density fitting. Our own code converges most of its orbitals, by direct minimisation, moves the atoms, and does some of its sums in a faster order.", "structures": "Relaxed in ωB97X-D3(BJ) and def2-TZVP (def2-SVP on C and H past 12 atoms), with core potentials beyond Kr, and with diffuse s and p functions for an anion. Differences of its forces gave the harmonic vibrations. Hirshfeld's charges and spins rest on spherical, spin-restricted Hartree–Fock atoms in their ground configurations, with fractional fillings.", "search": "A neutral's shapes, conformers and spins were searched with the learned potential OrbMol-v2, and then with DFT. Each ion was relaxed in its likely spins, first in def2-SVP, from the neutral's structure, from forms that the potential proposed and, with up to 8 atoms, from stretched and bent ones. It's the lowest form that any start reached, even if its bonds changed. Other isomers weren't searched for, and may lie lower.", "energies": "Differences of single points on those structures, with all electrons and scalar relativity (X2C), in x2c-TZVPPall with diffuse s, p and d functions (on H, x2c-TZVPall with a diffuse s). Each electronic state is the lowest found in ωB97X-D3(BJ), and the other methods start from it. Open shells are unrestricted, and so is a singlet where that was found to lower it. The main method is ωB97M-V, whose VV10 term is added after convergence, and B2GP-PLYP is a double hybrid. Each species has the spin that is lowest in ωB97M-V, unless all three other functionals put another lower. PBE0, and r²SCAN more so, tend to spread a hole or an extra electron too widely, which makes such ions too stable. An anion counts only if it holds its electron, in ωB97M-V and at its own structure, since the energy of one that doesn't depends on the basis.", "CCSD(T)": "On BHandHLYP's determinant of the same state, in x2c-QZVPPall with diffuse s to f functions (on H, x2c-TZVPPall with diffuse s and p). The empty orbitals are cut to the natural ones with fillings over about 10⁻⁴, and MP2 adds the rest. The valence is correlated, with the outer core of groups 1 to 12 and the filled d shell of groups 13 and 14. It isn't extrapolated to a complete basis.", "shared_terms": "Every method's value includes the same spin–orbit shift, from two-component X2C with Boettger's screening, in a split-valence basis, with 30% exact and 70% non-collinear Slater exchange, whose spin part is scaled where a transition metal's spin would otherwise change. In tests that scaling itself lowered a state by up to 0.14 eV (2% of an ionisation energy), and which states had it isn't recorded. The shift can also miss much of a degenerate level's lowering, which matters most in small radicals of heavy metals. Adiabatic values and thresholds are for 0 K, with the same unscaled zero-point energies. Vertical ones have none. An affinity is positive where the anion lies below the neutral.", "neutrals_whose_search_was_refined_in_PBE0-D3(BJ)_in_dft": ["Pd(allyl)", "allyl"]}, "checks_against_measurements": ["On 24 measured vertical ionisation energies of transition metals' compounds (d⁰ and d¹⁰ halides and oxides, metallocenes and two carbonyls), ωB97M-V is off by a mean of 0.22 eV (2.3%), which passes the limit of 5% that was set beforehand, as do its trends. It had no case like this one, so this counts as unchecked.", "On 23 measured adiabatic ionisation energies of transition metals' compounds (small oxides, carbonyls, Cp compounds and three monofluorides), ωB97M-V is off by a mean of 0.22 eV (2.9%), which passes the limit of 5% that was set beforehand, as do its trends. It had no case like this one, so this counts as unchecked.", "On 36 measured adiabatic electron affinities of transition metals' compounds (mostly oxides and carbonyls, with only two halides), ωB97M-V is off by a mean of 0.20 eV (9.8%), which passes the limit of 12% that was set beforehand, as do its trends. It had no case like this one, so this counts as unchecked.", "On 14 measured vertical detachment energies (two thirds of them of metal halides' closed-shell anions), ωB97M-V is off by a mean of 0.13 eV (2.7%), but that is too few to judge. It gave no value for 1 more. Its mean signed error is -2.0%, and its largest is 0.22 eV. Its differences between related molecules are 17% off, and 5 of the 5 that are clearly not zero have the right sign. The other methods' mean errors are PBE0-D3(BJ) 11.1% on 14, r²SCAN-D4 15.0% on 14, B2GP-PLYP-D3(BJ) 5.4% on 14, CCSD(T) 1.2% on 14.", "On 16 measured thresholds of dissociative ionisation (of halomethanes, three hydrides and three carbonyls), ωB97M-V is off by a mean of 0.25 eV (2.1%), which passes the limit of 3% that was set beforehand, as do its trends. It had no case like this one, so this counts as unchecked.", "Vertical affinities and the other thresholds have no check of their own."], "check_of_the_search": "120 of these molecules, of up to 25 atoms, were drawn at random and calculated again from other starts, with twice the search. Of 63 main-group ones, 59 kept their ionisation energies and adiabatic affinity within 0.05 eV (about 0.5% of an ionisation energy), and in 1 a value changed by over 0.2 eV or only one search found the ion. Of 57 with a transition metal, 54 kept their ionisation energies and adiabatic affinity within 0.05 eV (about 0.5% of an ionisation energy), and in none a value changed by over 0.2 eV or only one search found the ion.", "check_in_a_second_code": "Psi4 1.11 repeated ωB97M-V's single points for 56 small molecules drawn at random, from its own first guess and with no search for the electronic state. Of 99 adiabatic ionisation energies and affinities, 88 agree within 0.02 eV (about 0.2% of an ionisation energy, or 1% of an affinity), and 9 differ by over 0.1 eV. In 8 of those Psi4's total energies are the higher, as they would be if it stopped in a higher state. The median difference is 0.3 meV. ", "doubts": ["Some of these results are doubtful; see the notes after them."], "ionisation": {"vertical_ionisation_energy": {"eV": {"ωB97M-V": 6.48, "PBE0-D3(BJ)": 6.51, "r²SCAN-D4": 6.49, "B2GP-PLYP-D3(BJ)": 6.34, "CCSD(T)": 6.37}, "agreement": "They agree on its sign, and span 0.17 eV (3% of ωB97M-V's).", "of_which_eV": {"spin–orbit": 0.0}}, "adiabatic_ionisation_energy": {"eV": {"ωB97M-V": 6.33, "PBE0-D3(BJ)": 6.36, "r²SCAN-D4": 6.35, "B2GP-PLYP-D3(BJ)": 6.23, "CCSD(T)": 6.24}, "agreement": "They agree on its sign, and span 0.13 eV (2% of ωB97M-V's).", "of_which_eV": {"zero-point": 0.07, "spin–orbit": 0.0}}, "the_ion's_relaxation_from_the_neutral's_structure_in_ωB97M-V_eV": -0.22, "the_orbital_that_is_emptied_in_ωB97M-V": {"percent_on": {"C 2p": 67, "Pd 4d": 29}, "rms_radius_Å": 1.9, "without_that_electron_it_is_a": "singlet"}}, "attachment": {"vertical_electron_affinity": {"eV": {"ωB97M-V": 0.23, "PBE0-D3(BJ)": 0.29, "r²SCAN-D4": 0.45, "B2GP-PLYP-D3(BJ)": 0.33, "CCSD(T)": 0.41}, "agreement": "They agree on its sign, and span 0.22 eV (96% of ωB97M-V's)."}, "adiabatic_electron_affinity": {"the_ion_is": "rearranged", "eV": {"ωB97M-V": 0.8, "PBE0-D3(BJ)": 0.91, "r²SCAN-D4": 0.99, "B2GP-PLYP-D3(BJ)": 1.05, "CCSD(T)": 1.09}, "agreement": "They agree on its sign, and span 0.29 eV (36% of ωB97M-V's).", "of_which_eV": {"zero-point": 0.03, "spin–orbit": 0.0}}, "anion's_vertical_detachment_energy": {"the_ion_is": "rearranged", "eV": {"ωB97M-V": 1.08, "PBE0-D3(BJ)": 1.14, "r²SCAN-D4": 1.27, "B2GP-PLYP-D3(BJ)": 1.4, "CCSD(T)": 1.37}, "agreement": "They agree on its sign, and span 0.32 eV (30% of ωB97M-V's).", "of_which_eV": {"spin–orbit": -0.01}}, "the_ion's_relaxation_from_the_neutral's_structure_in_ωB97M-V_eV": -0.54, "the_extra_electron's_orbital_in_the_relaxed_anion_in_ωB97M-V": {"percent_on": {"C 2p": 35, "Pd 4d": 33, "Pd 5s": 22, "beyond the free atoms' filled and partly filled shells": 8}, "rms_radius_Å": 2.1, "without_that_electron_it_is_a": "doublet"}, "notes": ["Pd(allyl)⁻ has 1 stretched or broken Pd–C bond (3.87 Å).", "A spectrum is unlikely to show the adiabatic value, since that form is so unlike the neutral, and a barrier may lie between them.", "In the search's def2-SVP, the lowest form with the neutral's bonds is a singlet 0.5 eV higher, which may not be a minimum."]}, "breaking": {"a_threshold_is": "The least energy that an electron has to bring, for two parts at rest in their lowest forms. An ion can appear later than that, since no barrier or rate of breaking is calculated, and attachment happens only at the molecule's resonances, which aren't calculated either. A negative threshold means that the step gives out energy. To break a bond into neutrals or an ion pair, an electron usually has to excite the molecule first, which can take several eV more than the energy given. Only the breaks that are listed were calculated, and another, such as one within a ligand or the loss of H2 or HX, may need less.", "breaks": [{"parts": [{"species": "Pd", "name": "palladium atom", "spins": {"Pd": "singlet", "Pd⁺": "doublet", "Pd⁻": "doublet"}, "in_ωB97M-V_eV": {"adiabatic ionisation energy": 8.28, "adiabatic electron affinity": 0.2}}, {"species": "allyl", "name": "allyl radical", "spins": {"allyl": "doublet", "allyl⁺": "singlet", "allyl⁻": "singlet"}, "in_ωB97M-V_eV": {"adiabatic ionisation energy": 8.01, "adiabatic electron affinity": 0.49}}], "thresholds": [{"bond dissociation energy at 0 K": "Pd(allyl) → Pd + allyl", "eV": {"ωB97M-V": 1.46, "PBE0-D3(BJ)": 1.69, "r²SCAN-D4": 1.98, "B2GP-PLYP-D3(BJ)": 1.77, "CCSD(T)": 1.77}, "agreement": "They agree on its sign, and span 0.52 eV (36% of ωB97M-V's).", "of_which_eV": {"zero-point": -0.06, "spin–orbit": 0.02}}, {"dissociative ionisation": "e⁻ + Pd(allyl) → Pd⁺ + allyl + 2 e⁻", "eV": {"ωB97M-V": 9.74, "PBE0-D3(BJ)": 9.97, "r²SCAN-D4": 10.3, "B2GP-PLYP-D3(BJ)": 10.09, "CCSD(T)": 9.99}, "agreement": "They agree on its sign, and span 0.56 eV (6% of ωB97M-V's).", "of_which_eV": {"zero-point": -0.06, "spin–orbit": -0.14}, "dissociation_energy_of_Pd(allyl)⁺_into_these_in_ωB97M-V_eV": 3.41}, {"dissociative ionisation": "e⁻ + Pd(allyl) → Pd + allyl⁺ + 2 e⁻", "eV": {"ωB97M-V": 9.47, "PBE0-D3(BJ)": 9.87, "r²SCAN-D4": 10.28, "B2GP-PLYP-D3(BJ)": 9.75, "CCSD(T)": 9.85}, "agreement": "They agree on its sign, and span 0.81 eV (9% of ωB97M-V's).", "of_which_eV": {"zero-point": 0.0, "spin–orbit": 0.02}, "dissociation_energy_of_Pd(allyl)⁺_into_these_in_ωB97M-V_eV": 3.14}, {"dissociative attachment": "e⁻ + Pd(allyl) → Pd⁻ + allyl", "eV": {"ωB97M-V": 1.26, "PBE0-D3(BJ)": 1.11, "r²SCAN-D4": 1.2, "B2GP-PLYP-D3(BJ)": 1.32, "CCSD(T)": 1.22}, "agreement": "They agree on its sign, and span 0.21 eV (17% of ωB97M-V's).", "of_which_eV": {"zero-point": -0.06, "spin–orbit": 0.01}, "dissociation_energy_of_Pd(allyl)⁻_into_these_in_ωB97M-V_eV": 2.06}, {"dissociative attachment": "e⁻ + Pd(allyl) → Pd + allyl⁻", "eV": {"ωB97M-V": 0.97, "PBE0-D3(BJ)": 1.28, "r²SCAN-D4": 1.64, "B2GP-PLYP-D3(BJ)": 1.31, "CCSD(T)": 1.29}, "agreement": "They agree on its sign, and span 0.67 eV (69% of ωB97M-V's).", "of_which_eV": {"zero-point": -0.14, "spin–orbit": 0.02}, "dissociation_energy_of_Pd(allyl)⁻_into_these_in_ωB97M-V_eV": 1.77}, {"ion pair": "e⁻ + Pd(allyl) → Pd⁺ + allyl⁻ + e⁻", "eV": {"ωB97M-V": 9.26, "PBE0-D3(BJ)": 9.57, "r²SCAN-D4": 9.96, "B2GP-PLYP-D3(BJ)": 9.62, "CCSD(T)": 9.52}, "agreement": "They agree on its sign, and span 0.70 eV (8% of ωB97M-V's).", "of_which_eV": {"zero-point": -0.14, "spin–orbit": -0.14}}]}], "notes": ["In ωB97M-V the lowest dissociative ionisation here is e⁻ + Pd(allyl) → Pd + allyl⁺ + 2 e⁻, at 9.47 eV. It's the lowest in the other methods too.", "In ωB97M-V the lowest dissociative attachment here is e⁻ + Pd(allyl) → Pd + allyl⁻, at 0.97 eV. Another is lower in PBE0-D3(BJ), r²SCAN-D4 and CCSD(T)."]}, "structures": [{"species": "Pd(allyl)", "spin": "doublet", "⟨S²⟩_in_ωB97M-V": 0.76, "in_ωB97X-D3(BJ)": {"parts": [{"part": "Pd", "count": 1, "Hirshfeld_charge_e": 0.35, "Hirshfeld_spin": 0.47}, {"part": "allyl", "count": 1, "distances_Å": {"Pd–C": [2.115, 2.25, 2.251]}, "Hirshfeld_charge_e": -0.35, "Hirshfeld_spin": 0.53}], "zero_point_energy_eV": 1.873, "atoms_Å": "Pd 0.000 0.000 0.000; C 0.589 1.592 1.477; C 1.657 1.119 0.688; C 1.711 1.279 -0.711; H -0.013 2.430 1.137; H 0.576 1.387 2.540; H 2.408 0.492 1.163; H 1.180 2.096 -1.189; H 2.530 0.841 -1.269"}}, {"species": "Pd(allyl)⁺", "spin": "singlet", "spins_relaxed": ["singlet", "triplet"], "starts_relaxed": {"by the learned potential": 22, "by DFT": 3}, "in_ωB97X-D3(BJ)": {"parts": [{"part": "Pd", "count": 1, "Hirshfeld_charge_e": 0.7}, {"part": "allyl", "count": 1, "distances_Å": {"Pd–C": [2.111, 2.113, 2.136]}, "Hirshfeld_charge_e": 0.3}], "zero_point_energy_eV": 1.945, "atoms_Å": "Pd 0.000 0.000 0.000; C 1.007 0.664 -1.732; C 0.381 1.772 -1.131; C -1.002 1.610 -0.932; H 0.490 0.092 -2.499; H 2.087 0.560 -1.694; H 0.948 2.542 -0.618; H -1.537 2.264 -0.251; H -1.602 1.076 -1.666"}}, {"species": "Pd(allyl)⁻", "spin": "singlet", "spins_relaxed": ["singlet", "triplet"], "electronic_energies_of_other_low_spins_over_this_one_eV": {"triplet": {"ωB97M-V": 0.54, "PBE0-D3(BJ)": 0.47, "r²SCAN-D4": 0.41, "B2GP-PLYP-D3(BJ)": 0.75}}, "starts_relaxed": {"by the learned potential": 28, "by DFT": 4}, "in_ωB97X-D3(BJ)": {"parts": [{"part": "Pd", "count": 1, "Hirshfeld_charge_e": -0.23}, {"part": "allyl", "count": 1, "distances_Å": {"Pd–C": [2.043, 2.894, 3.871]}, "Hirshfeld_charge_e": -0.77}], "zero_point_energy_eV": 1.847, "atoms_Å": "Pd 0.000 0.000 0.000; C -3.182 1.206 1.845; C -2.370 1.456 0.799; C -0.917 1.642 0.798; H -2.785 1.079 2.849; H -4.251 1.059 1.711; H -2.846 1.540 -0.180; H -0.519 1.825 1.803; H -0.613 2.449 0.119"}}], "notes_on_the_results": {"doubts": ["ωB97M-V is 0.39 eV from CCSD(T) for e⁻ + Pd(allyl) → Pd + allyl⁺ + 2 e⁻, so the main value is unsure.", "In the reference determinant of CCSD(T), Pd(allyl)⁻ at the neutral's structure is a mixture of spins (⟨S²⟩ is 0.57, against 0.00 for a pure singlet), which makes CCSD(T) less sure.", "The run of Pd(allyl)⁻ at the neutral's structure with spin–orbit coupling didn't converge in its own spin, so its values lack that shift."]}, "run_times": ["ωB97X-D3(BJ) relaxations of a neutral species, with its vibrations, and its single points in four functionals and with spin–orbit coupling, and its ions at that structure, its Hartree–Fock orbitals and its dipole in small fields, in PySCF, 3 runs (1 to 9 atoms): 61 to 984 s each on 4 vCPUs (AMD EPYC).", "CCSD(T) in a quadruple-zeta basis, in PySCF, 6 runs (9 atoms): 86 to 948 s each on 16 vCPUs (AMD EPYC).", "search over the ions' shapes, conformers and spins, with the learned potential OrbMol-v2, 2 runs (8 to 9 atoms): 35 to 38 s each on 4 vCPUs (AMD EPYC).", "ωB97X-D3(BJ) relaxations of a cation, with its vibrations, and its single points in four functionals and with spin–orbit coupling, in PySCF, 3 runs (1 to 9 atoms): 54 to 402 s each on 4 vCPUs (AMD EPYC).", "ωB97X-D3(BJ) relaxations of an anion, with its vibrations, and its single points in four functionals and with spin–orbit coupling, in PySCF, 3 runs (1 to 9 atoms): 40 to 1,003 s each on 4 vCPUs (AMD EPYC, Intel Xeon).", "CCSD(T) in a quadruple-zeta basis, in PySCF, 6 runs (1 to 8 atoms): 18 to 119 s each on 4 vCPUs (AMD EPYC)."]}